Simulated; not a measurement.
{"formula": "Ce2Ni5B4", "space_group": "C2/m", "property": "relaxed structure and formation energy", "method": {"name": "r²SCAN", "program": "dft", "known_error": "On alloys and other crystals with few anions or none in our tests, it missed measured formation enthalpies by 0.05 eV per atom and volumes by 1.5% on average."}, "notes": ["A learned potential took the relaxation's first steps, and DFT finished it. No distortion of lower symmetry was looked for, except any that an order of spins or orbitals brings, so the crystal may be unstable against one.", "The hull is built from a list of measured and predicted phases of these elements, in the same method. Most of those were relaxed by a learned potential and then loosely by DFT, which in a few left the potential's cell as it was.", "In our tests the cohesive energies of 22 transition metals missed by 0.4 eV per atom on average, and a compound carries its elements' errors in proportion.", "The states at the Fermi level are averaged over about 0.1 eV.", "A label such as Ni1 counts that element's sites, in the structure's order.", "The formation energy is relative to fcc Ce, ferromagnetic fcc Ni and α-rhombohedral B.", "Our list of phases has no other structure of this formula, so none was compared.", "r²SCAN leaves the 4f electron of trivalent Ce at the Fermi level, which can make an insulator a metal. A partly filled 4f shell has several states in r²SCAN, and a calculation can end in one that is up to 0.1 eV per atom above the lowest.", "r²SCAN can give a metal moments that are too large, or that the real one lacks, and can choose the wrong order.", "The moment on Ce is the spin alone, without the orbital moment, which opposes the spin and is usually larger."], "values": {"formation_energy_eV_per_atom": -0.488, "energy_above_hull_meV_per_atom": 14, "cohesive_energy_eV_per_atom": 5.58, "band_gap_eV": 0.0, "states_at_fermi_level_per_eV_per_atom": 0.69, "unenhanced_sommerfeld_coefficient_mJ_per_K2_per_mol_of_atoms": 1.62, "density_g_per_cm3": 7.64, "volume_Å3_per_atom": 12.2, "magnetic_order": "antiferromagnetic", "kind_of_order_is_decided_in_this_method": true, "net_moment_μB_per_formula_unit": 0.0, "dimensions_of_bonding": 3, "is_polar": false, "nearest_neighbours_Å": {"B–B": 1.68, "Ni–B": 2.02, "Ce–B": 2.84}, "neighbours": {"Ce": "6 B (3 at 2.84, 2 at 2.92 and 1 at 3.16 Å), 11 Ni at 2.88 to 3.30 Å and 3 Ce (2 at 3.39 and 1 at 3.73 Å) [1 more B at 3.49 Å]", "Ni1": "2 B at 2.03 Å (180° apart), 4 Ni at 2.50 Å and 6 Ce (4 at 3.16 and 2 at 3.26 Å)", "Ni2": "4 B at 2.02 to 2.19 Å, 5 Ni at 2.50 to 2.82 Å and 4 Ce at 2.88 to 3.30 Å", "B1": "1 B at 1.68 Å, 5 Ni (2 at 2.02, 1 at 2.03 and 2 at 2.19 Å) and 2 Ce at 2.84 Å", "B2": "2 B at 1.68 and 1.75 Å (121° apart), 4 Ni (2 at 2.05 and 2 at 2.10 Å) and 3 Ce (1 at 2.84 and 2 at 2.92 Å)"}, "lowest_mixture_of_other_formulas": [{"formula": "CeNi4B", "space_group": "Imma", "share_of_atoms": 0.671, "formation_energy_eV_per_atom": -0.428, "structure_is_by_analogy": true}, {"formula": "CeB4", "space_group": "P4/mbm", "share_of_atoms": 0.315, "formation_energy_eV_per_atom": -0.666, "structure_is_from": "the Materials Project"}, {"formula": "CeNi", "space_group": "Fd-3m", "share_of_atoms": 0.014, "formation_energy_eV_per_atom": -0.386, "structure_is_from": "Alexandria"}], "energy_above_that_mixture_meV_per_atom": 14}, "structure": {"cell": {"a": 9.653, "b": 5.097, "c": 6.603, "beta": 124.32}, "sites": [["Ce", "4i", 0.268, 0, 0.8472], ["Ni", "2a", 0, 0, 0], ["Ni", "8j", 0.0789, 0.2552, 0.374], ["B", "4i", 0.2217, 0, 0.334], ["B", "4i", 0.4037, 0, 0.3571]], "relaxed_in": "r²SCAN", "before_relaxation": {"source": "a calculated one from the Materials Project", "space_group": "C2/m", "cell": {"a": 9.703, "b": 5.09, "c": 6.656, "beta": 125.18}, "sites": [["Ce", "4i", 0.2708, 0, 0.847], ["Ni", "2a", 0, 0, 0], ["Ni", "8j", 0.0746, 0.255, 0.37], ["B", "4i", 0.2215, 0, 0.3381], ["B", "4i", 0.4003, 0, 0.3554]]}}, "notes_on_the_results": {"notes": ["The relaxed crystal is itself among the listed phases, one from the Materials Project, and the Materials Project or the COD lists a sample in its space group."]}, "run_times": {"relaxation_and_ground_state": ["r²SCAN single point, 2 runs (11 atoms): 47 s (320 k-points, light settings) and 3.3 min (72 k-points, spin-polarised) on 4 vCPUs (AMD EPYC).", "r²SCAN single point, 14 runs (spin-polarised): from 62 s (11 atoms, 320 k-points, light settings) to 7.3 min (22 atoms, 160 k-points, light settings) on 16 vCPUs (AMD EPYC), summing to 51 min.", "r²SCAN single point (22 atoms, 180 k-points, spin-polarised, light settings): 2.1 min on 32 vCPUs (AMD EPYC).", "r²SCAN relaxation, 2 runs (spin-polarised): 4.5 min (11 atoms, 288 k-points, 7 steps) and 8.0 min (22 atoms, 150 k-points, 8 steps) on 16 vCPUs (AMD EPYC).", "r²SCAN single point with band energies (22 atoms, 336 k-points, bands at 251 k-points, spin-polarised): 4.5 min on 16 vCPUs (AMD EPYC).", "Together these used 19 vCPU-hours."]}}